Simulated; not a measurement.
{"formula": "GaAsO4", "space_group": "P3_121", "property": "relaxed structure and ground state", "method": {"name": "AM05", "program": "VASP 6.6.1", "in_general": "The crystal is relaxed with density functional theory in VASP, a plane-wave PAW code, using AM05, a GGA functional, with spin. DFT starts from a learned potential's guess (PET-MAD or PET-OMat) where that lies near the starting structure, and from the starting structure too where the guess goes far. A few collinear magnetic orders are tried wherever a moment survives, and the relaxation keeps the starting symmetry unless such an order lowers it. All this is at 0 K, for perfectly ordered crystals, without zero-point energy, spin–orbit coupling, a Hubbard U or long-range dispersion forces. VASP gives the energies, forces and stresses, and our own optimiser moves the atoms and the cell, with the stress corrected for the finite cutoff."}, "values": {"volume_Å3_per_atom": 14.28, "density_g_per_cm3": 4.04, "band_gap_eV": 3.47, "least_direct_gap_eV": 3.55, "magnetic_order": "none"}, "structure": {"cell": {"a": 5.076, "c": 11.517}, "sites": [["Ga", "3a", 0.4554, 0, "1/3"], ["As", "3b", 0.4556, 0, "5/6"], ["O", "6c", 0.0876, 0.6897, 0.2822], ["O", "6c", 0.1129, 0.7106, 0.7934]], "relaxed_in": "AM05", "starting_structure": "a measured one from the Crystallography Open Database", "before_relaxation": {"space_group": "P3_121", "cell": {"a": 4.993, "c": 11.366}, "sites": [["Ga", "3a", 0.4504, 0, "1/3"], ["As", "3b", 0.4499, 0, "5/6"], ["O", "6c", 0.091, 0.6915, 0.2859], ["O", "6c", 0.0955, 0.6965, 0.7912]]}}, "measured": ["Measured at 293 K: a = 4.993 Å and c = 11.366 Å (Revue de Chimie Minerale 20, 338, 1983; COD 1518033). The relaxed volume is 4.7% larger. In the measured cell, the relaxed fractional coordinates put every atom within 0.09 Å of its measured place."], "notes_on_the_results": {"notes": ["Relaxed GaAsO₄: space group P3_121, 18 atoms in the primitive cell, 14.28 Å³ per atom, 4.04 g/cm³", "Neighbours: Ga has 4 O at 1.84 Å [GaO₄ tetrahedron, angles 106 to 114°]. As has 4 O at 1.69 Å [AsO₄ tetrahedron]. O1 has 1 As at 1.69 Å and 1 Ga at 1.84 Å (As–O–Ga 131°). O2 has 1 As at 1.69 Å and 1 Ga at 1.84 Å (As–O–Ga 131°).", "Elemental O couldn't be calculated in AM05, so there is no formation energy.", "Magnetism: no moments survive from a start with parallel spins.", "Band gap (AM05): 3.47 eV, indirect, from K to Γ. The least direct gap is 3.55 eV, at Γ."]}, "run_times": {"this_calculation": ["VASP, AM05 single point, 2 runs (18 atoms): 45 s (72 k-points) and 64 s (36 k-points, spin-polarised, light settings) on 32 vCPUs.", "The learned potential PET-OMat, finite-difference Hessian to precondition DFT's relaxation (18 atoms): 10 s on 4 vCPUs (AMD EPYC).", "VASP, AM05 relaxation (18 atoms, 36 k-points, 3 steps): 58 s on 32 vCPUs (AMD EPYC).", "VASP, AM05 single point with band energies, 2 runs (18 atoms, 50 k-points): 39 s (bands at 12 k-points) and 92 s (bands at 64 k-points) on 32 vCPUs.", "Together these used 2.7 vCPU-hours."]}}